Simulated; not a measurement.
{"step": "Al(N(CH3)2)3I* → Al(N(CH3)2)3* + I*", "face": "Al₃Sc(111)", "about": "Part of a network of reactions for the thermal atomic layer deposition of Al3Sc on itself. The slab was cut from the crystal at rev-vdW-DF2's lattice (a = 4.094 Å), and is 7.3 Å thick, with its lowest 50% of atoms held and Al and Sc outermost. In rev-vdW-DF2 it had the lowest surface energy of 9 endings of 5 low-index faces that aren't polar, each in its smallest cell, at chemical potentials midway between those of the film's equilibria with its two neighbouring solids. In rev-vdW-DF2's tests of this slab with Cl, CO and an adatom, a finer k-mesh than the energies' moved an energy of adsorption by up to 0.03 eV (2.3%), a wider cell (where the site was the same) by 0.04 eV (2.8%), and more held layers by 0.11 eV (7.6%), where the percentages are of those energies' mean size.", "method": "Plane-wave PAW DFT in our DFT code. rev-vdW-DF2 made the structures and vibrations, from starts that learned potentials proposed, and r²SCAN+rVV10, optB88-vdW and RPBE are single points on those structures. optB88-vdW is close kin to rev-vdW-DF2, so their agreement shows little, and RPBE has no dispersion, so it binds large fragments too weakly. A star marks what is adsorbed. Each fragment is alone in its cell on a clean face, where a film that grows is crowded and rough. Energies are electronic, with no zero-point energy unless they say so. The slab is Al84Sc28, with its lowest 56 atoms held, in a cell of 2.03 nm² by 27.5 Å, with a dipole correction. Its k-mesh is 2×2 shifted for structures and 2×2 shifted for energies, which are extrapolated from a Gaussian smearing of 0.2 eV. Each energy had a search for lower electronic states. rev-vdW-DF2's also tested for a magnet, and the other methods have spin only where it found one. Wavenumbers are with the slab held still, so by the reduced mass the stretch of a bond to one of its atoms is too low, by up to about half where that atom is much the lighter. Reactants and products are each at their lowest found, and apart, from runs that aren't among those timed here. For a metal complex that any cycle doses, a whole silane, H2, O2, O3 and N2O, that is only among the forms in which it lands from the gas. Atoms count as bonded within 1.22 times the sum of their covalent radii plus 0.1 Å, and hollows of different stacking aren't told apart.", "search": "The learned potential PET-MAD began 18 scans and 40 guesses with the bonds half made, and refined the lowest, which it also tried at 24 other places. Another learned potential climbed from 32 copies of the lowest tops. DFT tried 3 of the lowest paths, and a lower one may exist. Moves between sites and conformers are taken to be faster than the step. One calculator jumped between all these structures, which is the likely cause of any warning on its trajectory's energy.", "known_errors": ["Against 15 barriers of small molecules on Ru, Rh, Ir and NiAl, derived from measurements (three are those of functionals that match molecular beams, one of them RPBE), the mean absolute error was 0.41 eV (46% of the mean size) in rev-vdW-DF2, 0.50 (55%) in r²SCAN+rVV10, 0.35 (39%) in optB88-vdW and 0.16 (18%) in RPBE. On average rev-vdW-DF2 put the 7 from the gas 0.56 eV (77%) too low, the 5 splittings on the surface 0.29 eV (31%) too low and the 3 recombinations 0.28 eV (22%) too high. In rev-vdW-DF2, 29 differences between them of over 0.2 eV (0.87 on average) were 58% off, and 86% had the right sign. So rev-vdW-DF2 missed our pass mark (0.2 eV and 25%, with differences under 50% off and 85% right in sign). RPBE met it. Trends between faces are barely tested. No measured case had a halogen, a precursor or a large ligand, or was on Mo or a silicide.", "In all 26 whole reactions that were checked against tabulated enthalpies (of metal halides, carbonyls and RuO₄), all four methods put the way from the gaseous precursor to the film too far uphill, by a mean 1.6 to 1.9 eV a molecule (47% to 57% of the mean size). Their spread doesn't show this error, and how it's shared among the steps is unknown.", "A random 162 steps were searched again on PET-MAD alone, about three times as hard and from another seed. In rev-vdW-DF2 its top was over 0.1 eV lower (about 14% of a typical barrier) in 24, and that much higher in 11. Only 10 of the lower ones were converged saddles that lead to the products, and those were at most 0.5 eV lower.", "As a test of the program alone, VASP made r²SCAN+rVV10 single points on the same structures for 1099 steps of smaller fragments without spin. Its barriers differed from our DFT code's by a mean 0.004 eV (0.6% of their mean size), and by at most 0.03."], "outcome": "The top is a saddle that was converged on DFT's forces, with a negative curvature along its mode. DFT relaxations from its two sides gave the structures before and after it. Those could stop at 0.05 eV/Å, so either may be a shelf and no true minimum.", "top_above_the_reactants_eV": {"rev-vdW-DF2": 0.35, "r²SCAN+rVV10": 0.38, "optB88-vdW": 0.41, "RPBE": 0.1, "range": "0.31 eV, 100% of their mean size (0.06 eV without RPBE)"}, "reaction_energy_eV": {"rev-vdW-DF2": -0.31, "r²SCAN+rVV10": -0.31, "optB88-vdW": -0.24, "RPBE": -0.63, "range": "0.39 eV, 105% of their mean size (0.07 eV without RPBE)", "signs": "agree"}, "rates": {"about": "By transition-state theory, at kT/h over the highest in free energy of the top and the two sides, with no tunnelling, diffusion or count of equivalent paths. Where two fragments meet, a constant is per site, and is to be multiplied by both coverages. The adsorbate's atoms vibrate harmonically on a rigid slab, with imaginary modes and those under 50 cm⁻¹ raised to that, which understates the entropy of what is loosely bound.", "°C": [200, 300, 400], "forward": {"rev-vdW-DF2_zero_point_change_to_the_top_eV": -0.06, "rev-vdW-DF2_prefactor_over_the_top_at_300_°C_per_s": "1.3e+14", "log10_rate_constant_per_s": {"rev-vdW-DF2": [10.9, 11.5, 12.0], "r²SCAN+rVV10": [10.6, 11.3, 11.8], "optB88-vdW": [10.2, 11.0, 11.5], "RPBE": [13.0, 13.1, 13.1], "range": [2.8, 2.1, 1.6], "range_without_RPBE": [0.7, 0.5, 0.5]}}, "backward": {"rev-vdW-DF2_zero_point_change_to_the_top_eV": 0.03, "rev-vdW-DF2_prefactor_over_the_top_at_300_°C_per_s": "4.8e+11", "log10_rate_constant_per_s": {"rev-vdW-DF2": [4.3, 5.6, 6.5], "r²SCAN+rVV10": [4.0, 5.4, 6.3], "optB88-vdW": [4.4, 5.6, 6.5], "RPBE": [3.0, 4.3, 5.3], "range": [1.4, 1.3, 1.2], "range_without_RPBE": [0.4, 0.2, 0.2]}}}, "in_rev-vdW-DF2": {"apart": {"Al(N(CH3)2)3I*": "N to 1 Al (×3)", "Al(N(CH3)2)3*": "Al to 2 Al and 1 Sc; N to 1 Sc; N to 1 Al", "I*": "I to 2 Al and 1 Sc"}, "along_the_path": {"before": {"eV_against_the_top_on_the_structures_mesh": -0.04, "parting_Al1–I29_Å": 2.79, "bonded": "N to 1 Sc; N to 1 Al; I to 1 Al and 1 Sc"}, "top": {"eV_against_the_top_on_the_structures_mesh": 0.0, "parting_Al1–I29_Å": 3.07, "bonded": "Al to 1 Al and 1 Sc; N to 1 Sc; N to 1 Al; I to 1 Al and 1 Sc"}, "after": {"eV_against_the_top_on_the_structures_mesh": -0.35, "parting_Al1–I29_Å": 4.3, "bonded": "Al to 2 Al and 1 Sc; N to 1 Sc; N to 1 Al; I to 1 Al and 1 Sc"}}, "at_the_top": {"bonds_to_the_slab_Å": {"Al1–Al(s)": [3.12], "Al1–Sc(s)": [3.42], "N6–Sc(s)": [2.43], "N24–Al(s)": [2.07], "I29–Sc(s)": [2.98], "I29–Al(s)": [3.04]}, "own_bonds_Å": {"Al1–N6": 1.91, "C2–N6": 1.49, "N6–C7": 1.49, "Al1–N15": 1.82, "C11–N15": 1.46, "N15–C16": 1.45, "Al1–N24": 1.94, "C20–N24": 1.49, "N24–C25": 1.48, "Al1–I29": 3.07}, "bader_charge_e": -0.96, "bader_charges_e": {"Al1": 2.27, "C2": 0.27, "N6": -1.39, "C7": 0.29, "C11": 0.35, "N15": -1.39, "C16": 0.36, "C20": 0.27, "N24": -1.5, "C25": 0.28, "I29": -0.67}, "work_function_eV": {"clean": 4.43, "with_it": 3.9}, "d_band_centre_of_the_bonded_atoms_when_clean_eV": 1.96, "largest_move_of_a_slab_atom_Å": 0.35, "wavenumbers_cm-1": "38i 40 55 58 67 74 83 109 115 126 145 173 178 194 198 210 213 217 232 245 260 287 293 321 345 354 369 388 431 468 516 572 616 873 874 968 999 1004 1051 1060 1067 1072 1077 1079 1121 1122 1126 1139 1191 1193 1248 1367 1381 1392 1396 1404 1409 1413 1417 1421 1426 1429 1436 1440 1441 1448 1453 1456 1469 2829 2842 2850 2872 2881 2885 2888 2891 2929 2944 2945 2947 2976 3003 3006 3016 3022 3033", "structure_Å": "Al1 0.00 0.00 2.96; C2 -1.94 1.95 2.98; H3 -1.11 2.59 2.64; H4 -2.88 2.37 2.59; H5 -1.98 2.01 4.09; N6 -1.77 0.55 2.51; C7 -2.90 -0.23 3.07; H8 -2.87 -0.30 4.17; H9 -3.86 0.25 2.79; H10 -2.93 -1.25 2.66; C11 1.75 0.12 5.26; H12 2.03 1.10 5.69; H13 1.86 -0.63 6.08; H14 2.50 -0.12 4.50; N15 0.40 0.12 4.73; C16 -0.52 0.52 5.78; H17 -0.34 1.55 6.14; H18 -0.42 -0.15 6.66; H19 -1.57 0.45 5.45; C20 -0.48 -2.75 3.02; H21 -0.17 -3.79 2.78; H22 -0.50 -2.63 4.11; H23 -1.49 -2.61 2.61; N24 0.48 -1.80 2.40; C25 1.82 -2.22 2.87; H26 2.07 -3.22 2.46; H27 1.84 -2.30 3.97; H28 2.60 -1.51 2.55; I29 2.10 2.18 2.45; Sc(s) -1.83 0.34 0.09; Al(s) 0.39 -1.65 0.34; Sc(s) 3.63 2.19 -0.11; Al(s) 0.88 1.09 -0.11"}}, "notes": ["Whatever has over nine atoms other than H is in a wider cell than the rest. Each energy is taken against its own cell's clean slab."], "run_times": ["a search for a fragment's poses with the learned potential PET-MAD (141 atoms): 1,626 s on 16 vCPUs (Intel Xeon).", "a search for a step's saddles with the learned potential PET-MAD (141 atoms): 2,496 s on 16 vCPUs (Intel Xeon).", "rev-vdW-DF2 search for a saddle and its ends in our DFT code, with the learned potential PET-MAD choosing the steps (141 atoms): 1,221 s on 16 vCPUs (AMD EPYC).", "rev-vdW-DF2 relaxation of a slab in our DFT code (112 atoms): 53 s on 16 vCPUs (AMD EPYC).", "rev-vdW-DF2 single point on a slab in our DFT code, with a search for lower electronic states, 3 runs (112 to 141 atoms): 47 to 406 s each on 16 vCPUs (AMD EPYC, Intel Xeon).", "r²SCAN+rVV10 single point on a slab in our DFT code, with a search for lower electronic states, 2 runs (112 to 141 atoms): 153 to 154 s each on 16 vCPUs (AMD EPYC).", "optB88-vdW single point on a slab in our DFT code, with a search for lower electronic states, 2 runs (112 to 141 atoms): 37 to 173 s each on 16 vCPUs (AMD EPYC, Intel Xeon).", "RPBE single point on a slab in our DFT code, with a search for lower electronic states, 2 runs (112 to 141 atoms): 37 to 43 s each on 16 vCPUs (AMD EPYC).", "searches for saddles and their ends with a learned potential, and not DFT (141 atoms): 25 s on one shared H100.", "rev-vdW-DF2 force constants of an adsorbate by finite differences in our DFT code, 5 runs (141 atoms): 871 to 1,631 s each on 16 vCPUs (AMD EPYC)."]}